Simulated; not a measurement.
{"formula": "LaCu3S3", "space_group": "R-3", "property": "Bader charges", "method": {"name": "r²SCAN, with Bader's analysis of the density", "program": "our DFT code", "known_error": "In our tests on over 100 crystals, our DFT code's and VASP's mean charges of an element differed by 0.01 e in the median, and by about 0.3 e at most, in perchlorates, where our DFT code's match a calculation with all the electrons."}, "notes": ["A Bader charge is not an oxidation state: in a salt it's usually smaller, and in an alloy it also counts how the atoms share the space.", "Our own script averages the atoms' charges, and gives any maximum of the density on a bond between two like atoms of a non-metal or metalloid to those atoms.", "The remaining notes are on the crystal's structure and ground state.", "r²SCAN puts Cu's and Ag's filled d levels too high, so such a compound's gap is typically 0.6 to 1.1 eV too narrow, and can close."], "values": {"mean_charges_e": {"La": 1.77, "Cu": 0.49, "S": -1.08}, "mean_basin_volumes_Å3": {"La": 20.4, "Cu": 13.2, "S": 23.8}}, "structure": {"cell": {"a": 6.753, "c": 20.017}, "sites": [["La", "6c", 0, 0, 0.1665], ["Cu", "18f", -0.0002, 0.3397, 0.6244], ["S", "18f", 0.0004, 0.3307, 0.4106]], "relaxed_in": "r²SCAN", "starting_structure": "a calculated one, made by putting other elements into a structure from the Materials Project or the Crystallography Open Database and relaxing it with the learned potential PET-OMat"}, "ground_state": {"method": "r²SCAN", "program": "our DFT code", "energy_above_hull_meV_per_atom": 38, "magnetic_order": "none"}, "run_times": {"this_property": ["Our DFT code, r²SCAN single point with Bader charges (14 atoms, 196 k-points): 35 s on 4 vCPUs (AMD EPYC)."]}}